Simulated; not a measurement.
{"formula": "Y4Pd3Si", "space_group": "Pmm2", "property": "plasma frequency and Fermi velocity", "method": {"name": "r²SCAN", "program": "The DFT code and BoltzTraP2 26.3.1", "known_error": "In our tests on 28 metals, its plasma frequencies missed the measured ones by 13% in the median and were mostly too high, most of all in the magnets Fe and FeSn, at 1.7 and 2.6 times the measured."}, "notes": ["BoltzTraP2 interpolated the bands from 504 irreducible k-points. The sums over the Fermi surface are at 300 K, without spin–orbit coupling. The plasma frequency is Drude's, unscreened. All electrons are taken to have one mean free path λ, which isn't calculated. Correlations that make electrons heavier are left out."], "structure": {"cell": {"a": 3.937, "b": 4.28, "c": 10.692}, "sites": [["Y", "1a", 0, 0, 0], ["Y", "1b", 0, 0.5, 0.2764], ["Y", "1c", 0.5, 0, 0.4973], ["Y", "1d", 0.5, 0.5, 0.7787], ["Pd", "1a", 0, 0, 0.7223], ["Pd", "1b", 0, 0.5, 0.5534], ["Pd", "1c", 0.5, 0, 0.2128], ["Si", "1d", 0.5, 0.5, 0.0599]], "relaxed_in": "r²SCAN", "starting_structure": "a calculated one from the Alexandria database"}, "values": {"plasma_frequency_eV": 3.2, "rms_fermi_velocity_1e5_m_per_s": 3.67, "resistivity_times_mean_free_path_1e-16_ohm_m2": 19.9, "lowest_plasma_frequency_eV": 1.87, "highest_plasma_frequency_eV": 3.8, "resistivity_times_mean_free_path_along_best_axis_1e-16_ohm_m2": 14.5, "resistivity_times_mean_free_path_along_worst_axis_1e-16_ohm_m2": 49.5}, "ground_state": {"method": "r²SCAN", "program": "dft", "energy_above_hull_meV_per_atom": 21, "magnetic_order": "none"}, "notes_on_the_results": {"notes": ["The plasma frequency is 3.80 eV along a, 3.59 along b and 1.87 along c, with a root mean square of 3.20. On their own k-mesh, these sums have 0.66 states per eV and atom at the Fermi level.", "The resistivity times λ is 14.5 × 10⁻¹⁶ Ω m² along a, 16.2 along b and 49.5 along c, with a harmonic mean of 19.9."]}, "run_times": {"this_property": ["r²SCAN single point with band energies (8 atoms, 240 k-points, bands at 90 k-points): 29 s on 4 vCPUs (AMD EPYC).", "r²SCAN single point with band energies, 4 runs (8 atoms, 240 k-points): from 16 s (bands at 210 k-points) to 20 s (bands at 320 k-points) on 16 vCPUs (AMD EPYC), summing to 68 s.", "BoltzTraP2, band interpolation and Boltzmann transport, 3 runs (8 atoms): from 4 s (6 bands, 90 irreducible k-points) to 4 s (6 bands, 504 irreducible k-points) on 4 vCPUs (Intel Xeon), summing to 12 s.", "Together these used 21 vCPU-minutes."]}}